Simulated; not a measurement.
{"material": "amorphous Al₇₀Hf₂₃Nb₇ oxide", "nominal_atomic_percent": {"Al": 26.07, "Hf": 8.57, "Nb": 2.61, "O": 62.76}, "how_its_cells_were_made": "The learned potential PET-MAD-S 1.6 cooled 6 melts of about 99 atoms (starting temperature 3200 to 4400 K) at 71 to 96 K/ps, with its pressure corrected to DFT's, to 45% of their starting temperature, and then to 300 K in a few ps. VASP, in r²SCAN+rVV10 without spin, then relaxed each glass's atoms and volume at 0 K. Springs kept the hot anions from pairing. So fast a quench leaves more disorder than a real glass has, and the composition may really crystallise or unmix.", "cell": "Number 4 of 6. One cell's values scatter about the glass's.", "atoms_in_the_cell": {"Al": 26, "Hf": 9, "Nb": 2, "O": 62}, "structure": {"method": "A learned potential's quench, last relaxed in r²SCAN+rVV10 by our DFT code.", "cubic_cell_side_angstrom": 10.27, "positions_angstrom": {"Al": [[8.21, 7.52, 8.07], [7.22, 6.57, 3.26], [1.92, 2.21, 0.34], [9.1, 8.75, 3.54], [7.99, 0.19, 7.19], [9.19, 6.38, 5.78], [2.46, 4.91, 0.04], [5.48, 8.83, 2.52], [9.93, 3.89, 6.99], [3.98, 6.89, 9.62], [2.53, 3.54, 3.11], [3.43, 0.73, 8.36], [4.85, 2.84, 1.01], [3.91, 1.31, 4.0], [2.23, 8.8, 3.62], [5.45, 2.7, 6.71], [1.71, 6.01, 7.43], [2.54, 3.11, 6.32], [0.61, 1.22, 7.97], [3.8, 6.6, 2.61], [1.95, 5.73, 4.63], [6.52, 5.49, 0.6], [8.73, 7.8, 0.75], [1.19, 7.84, 9.8], [0.52, 6.15, 2.24], [3.22, 9.54, 0.98]], "Hf": [[5.68, 5.73, 7.35], [9.64, 4.81, 9.89], [0.84, 8.84, 6.5], [5.6, 3.86, 3.81], [0.82, 0.88, 3.38], [6.26, 10.01, 9.64], [7.28, 2.74, 9.05], [8.84, 3.42, 2.91], [9.31, 0.44, 0.53]], "Nb": [[6.72, 0.55, 4.28], [4.55, 8.54, 6.41]], "O": [[9.74, 7.62, 2.25], [5.25, 2.0, 4.99], [7.17, 9.18, 3.22], [5.52, 9.89, 5.57], [0.85, 6.66, 5.72], [4.18, 2.59, 2.68], [8.06, 0.83, 9.16], [1.03, 6.26, 0.44], [7.57, 6.14, 7.17], [0.98, 2.67, 7.0], [5.52, 7.03, 3.05], [1.08, 3.77, 10.19], [5.42, 4.32, 5.8], [5.74, 4.25, 1.61], [5.87, 1.74, 0.03], [5.67, 6.22, 9.53], [7.66, 4.42, 10.09], [7.33, 4.85, 3.61], [2.9, 5.62, 8.77], [8.87, 2.33, 1.21], [9.78, 0.14, 7.22], [1.67, 2.27, 2.11], [7.73, 9.28, 0.58], [7.42, 6.72, 1.49], [3.66, 5.03, 3.59], [9.1, 3.21, 8.38], [3.6, 6.02, 0.96], [0.23, 5.24, 7.99], [9.3, 4.64, 5.58], [3.13, 0.82, 10.15], [2.69, 2.65, 4.64], [4.38, 7.36, 7.91], [9.42, 0.02, 2.56], [8.83, 6.8, 9.54], [10.14, 8.89, 10.23], [1.99, 0.14, 7.54], [3.69, 8.46, 2.58], [5.09, 9.22, 0.78], [6.86, 1.66, 7.19], [7.23, 8.99, 8.02], [4.76, 9.92, 8.16], [1.41, 7.67, 8.05], [1.16, 4.72, 3.34], [1.75, 9.81, 1.99], [2.48, 4.89, 6.19], [2.86, 8.26, 10.09], [3.75, 2.23, 7.31], [5.47, 7.12, 5.74], [5.82, 3.79, 8.14], [0.45, 9.15, 4.43], [2.58, 0.22, 4.27], [3.38, 3.37, 0.27], [8.44, 7.22, 4.39], [8.1, 10.26, 5.37], [9.51, 4.97, 1.72], [9.34, 7.89, 6.8], [9.96, 2.33, 4.07], [0.6, 1.29, 9.72], [1.96, 6.98, 3.27], [7.13, 2.3, 3.47], [5.1, 0.25, 3.12], [2.85, 8.35, 5.55]]}}, "density": {"method": "The volume that VASP's r²SCAN+rVV10 gave after the learned potential's quench.", "known_error": "It was 4% from the measured density (root mean square) in 45 oxide glasses and dense films.", "g_per_cm3": 5.34}, "thermal_conductivity": {"method": "Calculated by the harmonic theory of Allen and Feldman, in r²SCAN+rVV10 without spin, by our plane-wave PAW DFT code. That relaxed the cell's atoms again at its volume, to 0.003 eV/Å, and found its force constants by perturbation theory, at 500 eV and Γ. They were interpolated to 4×4×4 wavevectors, with the long-ranged forces of the Born charges. A mode's diffusivity sums its couplings to the others by the heat flux, and we gave that sum's delta function a Gaussian's standard deviation of 1.4 meV, which is four spacings of the lower half of the modes. The modes have Bose–Einstein statistics, and the structure is frozen at every temperature. Anharmonicity, the long free paths of sound waves, any electrons' heat and a film's interfaces are left out.", "known_error": "It usually reads low, and it failed its check on films. For about 55 bulk oxide glasses at room temperature, it gave a median 0.8 of the measured value, and 0.65 to 1.1 for eight in ten. About a quarter of those were measured as diffusivities, which we multiplied by our own heat capacities. For 19 oxide and nitride films the median was 0.8 too, but that range was 0.5 to 1.6, and it predicted the changes between one laboratory's films no better than assuming none. In–Zn and In–Ga–Zn oxides read 0.45 to 0.75, and no oxide of Hf or Zr could be checked. Other temperatures are nearly unchecked, and the cold values can be much lower still, as Si₃N₄'s was at 100 K.", "at_300_k_w_per_m_k": 1.09, "along_x_y_and_z_at_300_k_w_per_m_k": [1.05, 1.15, 1.07], "by_temperature_w_per_m_k": {"100 K": 0.396, "150 K": 0.634, "200 K": 0.829, "250 K": 0.978, "300 K": 1.09, "400 K": 1.23, "500 K": 1.32, "600 K": 1.37}}, "dielectric_response": {"method": "Perturbation theory in r²SCAN+rVV10 by our DFT code, on a shifted 2×2×2 mesh, with the ions' part from the harmonic modes at Γ. One soft mode can dominate that part in a cell.", "known_error": "These weren't themselves checked against measurements. In 356 oxide cells both constants were a median 2% above those of a method in VASP, whose static constant erred by about 25% against measured oxides. That one was 1.6 to 1.8 times too high for five of nine films with much La or Zr, and only 0.4 to 0.6 of the four highest measured constants, those of Nb₂O₅, SrTa₂O₆, LaLuO₃ and a bismuth borate.", "electronic_dielectric_constant": 3.49, "static_dielectric_constant": 12.1, "mean_born_charges_e": {"Al": 2.92, "Hf": 4.7, "Nb": 5.41, "O": -2.08}}, "run_times": ["r²SCAN+rVV10 relaxation, perturbation theory with a field and Allen–Feldman sums in our DFT code (99 atoms): 407 s on 16 vCPUs (AMD EPYC)."]}